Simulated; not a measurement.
{"material": "amorphous Zr₅₄Y₄₆ oxynitride with 5% N", "nominal_atomic_percent": {"N": 3.17, "O": 60.16, "Y": 16.87, "Zr": 19.8}, "how_its_cells_were_made": "The learned potential PET-MAD-S 1.6 cooled 6 melts of about 101 atoms (starting temperature 3900 to 4400 K) at 90 to 820 K/ps, with its pressure corrected to DFT's, to 45% of their starting temperature, and then to 300 K in a few ps. VASP, in r²SCAN+rVV10 without spin, then relaxed each glass's atoms and volume at 0 K. Springs kept the hot anions from pairing. So fast a quench leaves more disorder than a real glass has, and the composition may really crystallise or unmix.", "cells": 6, "density": {"method": "The volume that VASP's r²SCAN+rVV10 gave after the learned potential's quench.", "known_error": "It was 4% from the measured density (root mean square) in 45 oxide glasses and dense films.", "g_per_cm3": 5.25}, "thermal_conductivity": {"method": "Calculated by the harmonic theory of Allen and Feldman, in r²SCAN+rVV10 without spin, by our plane-wave PAW DFT code. That relaxed each cell's atoms again at its volume, to 0.003 eV/Å, and found its force constants by perturbation theory, at 500 eV and Γ. They were interpolated to 4×4×4 wavevectors, with the long-ranged forces of the Born charges. A mode's diffusivity sums its couplings to the others by the heat flux, and we gave that sum's delta function a Gaussian's standard deviation of 1 to 1.1 meV, which is four spacings of the lower half of the modes. The modes have Bose–Einstein statistics, and the structure is frozen at every temperature. Anharmonicity, the long free paths of sound waves, any electrons' heat and a film's interfaces are left out.", "known_error": "It usually reads low, and it failed its check on films. For about 55 bulk oxide glasses at room temperature, it gave a median 0.8 of the measured value, and 0.65 to 1.1 for eight in ten. About a quarter of those were measured as diffusivities, which we multiplied by our own heat capacities. For 19 oxide and nitride films the median was 0.8 too, but that range was 0.5 to 1.6, and it predicted the changes between one laboratory's films no better than assuming none. In–Zn and In–Ga–Zn oxides read 0.45 to 0.75, and no oxide of Hf or Zr could be checked. Other temperatures are nearly unchecked, and the cold values can be much lower still, as Si₃N₄'s was at 100 K.", "numerical_tests": "In tests on three to fourteen oxide cells each, other k-points, a higher cutoff or HSE06 moved the value at 300 K by under 2%. Twice the atoms moved Al₂O₃'s by 2%, and SiO₂'s by −1 ± 8%. VASP's force constants, with our own sum, agreed within 3% in two cells.", "cautions": ["Some of these results are doubtful; see the notes after them."], "at_300_k_w_per_m_k": 0.953, "its_standard_error_over_the_cells": 0.01, "by_cell_at_300_k_w_per_m_k": {"1": 0.994, "2": 0.939, "3": 0.933, "4": 0.962, "5": 0.92, "6": 0.97}, "thermal_diffusivity_at_300_k_mm2_per_s": 0.402, "by_temperature_w_per_m_k": {"100 K": 0.489, "150 K": 0.679, "200 K": 0.807, "250 K": 0.894, "300 K": 0.953, "400 K": 1.02, "500 K": 1.06, "600 K": 1.08}, "notes_on_the_results": {"cautions": ["In cell 6, the Bragg reflections are near or over our limit for a glass, so there may be some crystalline order.", "In cell 1, some interpolated modes away from Γ are imaginary, and are left out."]}}, "minimum_thermal_conductivity": {"method": "Cahill and Pohl's formula, for comparison, with the speeds of sound from Voigt's averages of VASP's r²SCAN+rVV10 elastic constants. For those a learned potential proposed how the ions follow a strain.", "known_error": "For about 75 oxides and nitrides, the value at 300 K was a median 1.0 times the measured one, and 0.7 to 1.6 for eight in ten. Such cells' Young's moduli average about a fifth under the measured ones, so the speeds are probably a tenth low.", "longitudinal_and_transverse_speeds_km_per_s": [5.84, 3.02], "at_300_k_w_per_m_k": 1.0, "at_high_temperature_w_per_m_k": 1.2}, "thermodynamics": {"method": "Our harmonic sums over the same r²SCAN+rVV10 modes of our DFT code, at constant volume.", "known_error": "They weren't checked against measurements. They leave out anharmonicity, expansion, the glass transition and the configurational entropy.", "heat_capacity_j_per_g_k": {"100 K": 0.182, "150 K": 0.283, "200 K": 0.359, "250 K": 0.413, "300 K": 0.451, "400 K": 0.498, "500 K": 0.524, "600 K": 0.539}, "vibrational_entropy_at_300_k_j_per_k_and_mole_of_atoms": 20.0, "zero_point_energy_mev_per_atom": 64.0}, "vibrations": {"method": "Our sums over the same harmonic r²SCAN+rVV10 modes and Allen–Feldman diffusivities of our DFT code, with the cells pooled. A participation ratio is 1 where all atoms share a mode's energy equally.", "known_error": "They weren't checked against measurements. In four cells of various glasses, VASP's wavenumbers agreed within about 5 cm⁻¹ (root mean square). So small a cell describes the lowest band poorly, and overstates a localised mode's participation ratio.", "columns": ["per cent of the modes", "their mean diffusivity in mm²/s", "per cent of the conductivity at 300 K", "their mean participation ratio at Γ", "per cent of the infrared intensity at Γ, by the Born charges of every cell"], "by_wavenumber_per_cm": {"0 to 50": [1.1, 1.463, 5.0, 0.18, 0.1], "50 to 100": [5.9, 0.67, 12.5, 0.3, 0.9], "100 to 150": [9.9, 0.531, 16.2, 0.31, 1.9], "150 to 200": [9.9, 0.477, 14.2, 0.36, 4.0], "200 to 250": [9.5, 0.411, 11.4, 0.41, 7.0], "250 to 300": [9.4, 0.348, 9.0, 0.44, 12.6], "300 to 350": [8.7, 0.304, 6.9, 0.42, 17.4], "350 to 400": [8.4, 0.307, 6.3, 0.38, 17.1], "400 to 450": [8.1, 0.306, 5.7, 0.36, 13.8], "450 to 500": [7.4, 0.284, 4.4, 0.34, 9.2], "500 to 550": [6.2, 0.258, 3.1, 0.3, 6.7], "550 to 600": [4.7, 0.239, 2.0, 0.28, 3.9], "600 to 650": [3.4, 0.251, 1.3, 0.28, 2.1], "650 to 700": [3.2, 0.251, 1.1, 0.24, 1.4], "700 to 750": [2.9, 0.183, 0.7, 0.16, 1.2], "750 to 800": [1.2, 0.09, 0.1, 0.08, 0.5], "800 to 850": [0.1, 0.035, 0.0, 0.04, 0.1]}}, "dielectric_response": {"method": "Perturbation theory in r²SCAN+rVV10 by our DFT code, on a shifted 2×2×2 mesh, with the ions' part from the harmonic modes at Γ. One soft mode can dominate that part in a cell, so these are medians over every cell.", "known_error": "These weren't themselves checked against measurements. In 356 oxide cells both constants were a median 2% above those of a method in VASP, whose static constant erred by about 25% against measured oxides. That one was 1.6 to 1.8 times too high for five of nine films with much La or Zr, and only 0.4 to 0.6 of the four highest measured constants, those of Nb₂O₅, SrTa₂O₆, LaLuO₃ and a bismuth borate.", "electronic_dielectric_constant": 4.39, "static_dielectric_constant": 20.9, "mean_born_charges_e": {"N": -3.09, "O": -2.53, "Y": 3.81, "Zr": 4.92}}, "notes_on_the_results": {"remarks": ["3 of the 6 melts showed Bragg peaks at first, and ended amorphous only when cooled again, faster."]}, "run_times": ["r²SCAN+rVV10 relaxation, perturbation theory with a field and Allen–Feldman sums in our DFT code, 6 runs (101 to 103 atoms): 411 to 711 s each on 16 vCPUs (AMD EPYC)."]}